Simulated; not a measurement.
{"formula": "Rb2BiCo3F12", "space_group": "C2/m", "property": "refractive index and optical absorption", "method": {"name": "r²SCAN+U by independent particles, moved to HSE06's gap, without excitons, local fields, phonons or spin–orbit coupling", "program": "dft", "known_error": "We have no test on magnets, and in our tests on 54 other crystals with direct gaps over 1.2 eV, it missed the refractive index measured below the gap by 3% on average."}, "notes": ["HSE06 can hold up moments and open a false gap in a compound that is really a metal, as many with one d electron or a mixed valence are.", "The onsets share the error of HSE06's gap. In our tests on 44 magnetic insulators of 3d metals, HSE06 missed the measured gap, mostly an edge of absorption, by 0.7 eV on average, and was usually too wide.", "Coordinates of k are in the reciprocal axes of the conventional cell.", "The remaining notes are on the crystal's structure and ground state.", "In our tests on five chlorides and bromides, the gap in r²SCAN with a U was up to 1.5 eV too narrow. We have tested no fluoride, whose gap may be several eV too narrow.", "r²SCAN+U can choose the wrong magnetic order, or give one to a crystal that really has none.", "With a U, an order of the d orbitals can distort a crystal far more than it really does."], "caution": "Some of these results are doubtful; see the notes after them.", "structure": {"cell": {"a": 12.751, "b": 7.448, "c": 7.241, "beta": 123.83}, "sites": [["Rb", "4i", 0.3848, 0, 0.6012], ["Bi", "2a", 0, 0, 0], ["Co", "2c", 0, 0, 0.5], ["Co", "4e", 0.25, 0.25, 0], ["F", "4i", 0.1098, 0, 0.3909], ["F", "4i", 0.3062, 0, 0.1075], ["F", "8j", 0.0899, 0.1856, 0.707], ["F", "8j", 0.1393, 0.2328, 0.1227]], "relaxed_in": "r²SCAN+U (U = 2.3 eV on Co)", "starting_structure": "a calculated one from the Alexandria database"}, "values": {"refractive_index_at_long_wavelengths": 1.6, "electronic_permittivity": 2.57, "refractive_index_at_589_nm": 1.71, "refractive_index_at_589_nm_by_polarisation": {"at 19° from a": 1.56, "along b": 1.76, "at 53° from c": 1.79}, "birefringence_at_long_wavelengths": 0.121, "birefringence_at_589_nm": 0.225, "abbe_number": null, "onset_of_direct_absorption_at_1_per_μm_eV": 2.17, "onset_above_band_gap_eV": 0.78, "onset_of_direct_absorption_at_10_per_μm_eV": 2.88, "direct_absorption_at_589_nm_per_μm": 0, "efficiency_of_an_ideal_solar_cell_0.5_μm_thick_by_direct_absorption_percent": 9.5}, "ground_state": {"method": "r²SCAN+U", "program": "dft", "energy_above_hull_meV_per_atom": 48, "magnetic_order": "ferrimagnetic", "kind_of_order_is_decided_in_this_method": false}, "notes_on_the_results": {"notes": ["Every transition is moved up by 1.23 eV, which makes the least direct gap 2.11 eV, as in HSE06. The band gap in HSE06 is 1.39 eV, and without a phonon or the flip of a spin nothing is absorbed between the two.", "The transition across r²SCAN+U's least direct gap, at the zone-boundary point k = (0, 0, 0.5), is weak: its Kane energy 2|p|²/m is 0.02 eV, as a mean over polarisations. No transition at that point up to 3.0 eV higher has a mean Kane energy of 1 eV.", "Some polarisation reaches 1 per μm at 2.12 eV, and at 3.33 eV all of them do, a spread of 1.21 eV. The first polarisation lies along b and the last at 22° from c, 90° apart. In between, the strongest absorption falls back to 1.2 per μm, at 2.35 eV.", "Up to 9 eV, the mean ε₂, smoothed by 0.1 eV, has peaks of 0.92 at 2.9 eV, 0.52 at 4.4 eV, 1.3 at 6.3 eV and 2.2 at 8.3 eV.", "The mean index rises by 0.0710 from 656 to 486 nm, for an Abbe number of 10.0, which doesn't count, since the crystal absorbs at or near those wavelengths.", "Sunlight (AM1.5G) offers 33.1 mA/cm² above the band gap of 1.39 eV, of which a film 500 nm thick on a mirror, with no reflection at its front, absorbs 9.7 by direct transitions. With only the radiative loss of a perfect absorber with that gap, a film's efficiency would be 9.5%. That is as uncertain as the absorption near the edge.", "The shift exceeds the gap that it corrects, so the strength of the absorption near the edge is uncertain. Where that absorption is strong, the index is uncertain too, even at long wavelengths. In a magnet one shift for all transitions is crude, and those within an ion's own shell, which colour many such crystals, are missing. If p, d or f levels of Bi form a band edge, spin–orbit coupling mixes them, which can brighten a weak or forbidden transition, though not one that parity forbids, and can shrink the spread between polarisations.", "The remaining notes are on the crystal's structure and ground state.", "The crystal's relaxation began in space group R-3m with 18 atoms in the primitive cell, and didn't keep that symmetry.", "The magnetic order is undecided, since the lowest states are too close to rank with confidence."]}, "run_times": {"this_property": ["HSE06 single point with band energies (18 atoms, 3×3×3 k-mesh, bands at 5 k-points, spin-polarised): 78 s on 16 vCPUs (Intel Xeon).", "r²SCAN+U single point with independent-particle optics (18 atoms, 5×5×5 k-mesh, 159 bands, k·p interpolation between the k-points, spin-polarised): 74 s on 16 vCPUs (Intel Xeon).", "r²SCAN+U single point with independent-particle optics (18 atoms, 5×5×5 k-mesh, 1 k-point for the optics, 40 empty bands, spin-polarised): 1.8 min on 16 vCPUs (Intel Xeon).", "Together these used 70 vCPU-minutes."]}}